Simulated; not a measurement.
{"formula": "HfTi4Rh5", "space_group": "P4/mmm", "property": "plasma frequency and Fermi velocity", "method": {"name": "r²SCAN", "program": "The DFT code and BoltzTraP2 26.3.1", "known_error": "In our tests on 28 metals, its plasma frequencies missed the measured ones by 13% in the median and were mostly too high, most of all in the magnets Fe and FeSn, at 1.7 and 2.6 times the measured."}, "notes": ["BoltzTraP2 interpolated the bands from 891 irreducible k-points. The sums over the Fermi surface are at 300 K, without spin–orbit coupling. The plasma frequency is Drude's, unscreened. All electrons are taken to have one mean free path λ, which isn't calculated. Correlations that make electrons heavier are left out."], "structure": {"cell": {"a": 3.057, "c": 16.275}, "sites": [["Hf", "1a", 0, 0, 0], ["Ti", "2g", 0, 0, 0.21], ["Ti", "2g", 0, 0, 0.4042], ["Rh", "1d", 0.5, 0.5, 0.5], ["Rh", "2h", 0.5, 0.5, 0.119], ["Rh", "2h", 0.5, 0.5, 0.3081]], "relaxed_in": "r²SCAN", "starting_structure": "a calculated one from the Alexandria database"}, "values": {"plasma_frequency_eV": 4.24, "rms_fermi_velocity_1e5_m_per_s": 3.11, "resistivity_times_mean_free_path_1e-16_ohm_m2": 9.22, "lowest_plasma_frequency_eV": 2.72, "highest_plasma_frequency_eV": 4.83, "resistivity_times_mean_free_path_along_best_axis_1e-16_ohm_m2": 7.22, "resistivity_times_mean_free_path_along_worst_axis_1e-16_ohm_m2": 20.7}, "ground_state": {"method": "r²SCAN", "program": "dft", "energy_above_hull_meV_per_atom": 44, "magnetic_order": "none"}, "notes_on_the_results": {"notes": ["The plasma frequency is 4.83 eV in the ab plane and 2.72 along c, with a root mean square of 4.24. On their own k-mesh, these sums have 1.08 states per eV and atom at the Fermi level.", "The resistivity times λ is 7.22 × 10⁻¹⁶ Ω m² in the ab plane and 20.7 along c, with a harmonic mean of 9.22."]}, "run_times": {"this_property": ["r²SCAN single point with band energies (10 atoms, 324 k-points, bands at 63 k-points): 17 s on 4 vCPUs (Intel Xeon).", "r²SCAN single point with band energies, 6 runs (10 atoms, 324 k-points): from 9 s (bands at 144 k-points) to 20 s (bands at 891 k-points) on 16 vCPUs (AMD EPYC), summing to 96 s.", "BoltzTraP2, band interpolation and Boltzmann transport, 4 runs (10 atoms): from 3 s (10 bands, 63 irreducible k-points) to 14 s (11 bands, 891 irreducible k-points) on 4 vCPUs (Intel Xeon), summing to 26 s.", "Together these used 28 vCPU-minutes."]}}